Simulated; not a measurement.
{"formula": "C48H26S2", "space_group": "C2", "property": "band gap", "method": {"name": "HSE06, without phonons or spin–orbit coupling, but for the values that name the coupling", "program": "dft", "known_error": ""}, "notes": ["HSE06's band edges were sought on its k-mesh, at points where the ground state's bands lie at or near their edges, and where its own levels pointed to a narrower gap. So a place that symmetry doesn't fix is usually taken from those bands, and is only rough.", "Coordinates of k are in the reciprocal axes of the conventional cell."], "values": {"band_gap_eV": 2.7, "gap_type": "indirect, but nearly direct", "valence_top_at": "zone-boundary point k = (0, 1, 0)", "conduction_bottom_at": "near k = (0.35, 0, −0.24)", "least_direct_gap_eV": 2.71, "least_direct_gap_at": "zone-boundary point k = (0, 1, 0)", "band_gap_with_spin_orbit_eV": 2.7}, "structure": {"cell": {"a": 12.089, "b": 12.427, "c": 11.379, "beta": 101.65}, "sites": [["C", "4c", 0.0017, 0, 0.2299], ["C", "4c", 0.0096, 0.3091, 0.3486], ["C", "4c", 0.0186, 0.9492, 0.3405], ["C", "4c", 0.039, 0.2528, 0.4571], ["C", "4c", 0.0396, 0.7108, 0.8586], ["C", "4c", 0.0573, 0.6002, 0.8633], ["C", "4c", 0.0852, 0.3131, 0.2676], ["C", "4c", 0.0969, 0.0447, 0.8375], ["C", "4c", 0.0961, 0.361, 0.6791], ["C", "4c", 0.1127, 0.7779, 0.9362], ["C", "4c", 0.1285, 0.9097, 0.3778], ["C", "4c", 0.145, 0.199, 0.4844], ["C", "4c", 0.1475, 0.5566, 0.9441], ["C", "4c", 0.1437, 0.5947, 0.463], ["C", "4c", 0.1789, 0.1393, 0.5913], ["C", "4c", 0.1739, 0.6518, 0.5681], ["C", "4c", 0.1816, 0.081, 0.901], ["C", "4c", 0.1877, 0.2629, 0.2943], ["C", "4c", 0.1914, 0.397, 0.6946], ["C", "4c", 0.197, 0.9293, 0.2957], ["C", "4c", 0.2034, 0.7354, 0.0169], ["C", "4c", 0.2206, 0.2047, 0.4027], ["C", "4c", 0.2184, 0.5884, 0.383], ["C", "4c", 0.2224, 0.624, 0.0213], ["H", "4c", 0.0009, 0.5474, 0.803], ["H", "4c", 0.0313, 0.7446, 0.2043], ["H", "4c", 0.0481, 0.9418, 0.6094], ["H", "4c", 0.0594, 0.3565, 0.1839], ["H", "4c", 0.0635, 0.5527, 0.4421], ["H", "4c", 0.0988, 0.8639, 0.9345], ["H", "4c", 0.1228, 0.135, 0.654], ["H", "4c", 0.1179, 0.6562, 0.6315], ["H", "4c", 0.1593, 0.8667, 0.4607], ["H", "4c", 0.1618, 0.4704, 0.9475], ["H", "4c", 0.1954, 0.5425, 0.3005], ["H", "4c", 0.2448, 0.266, 0.232], ["H", "4c", 0.2397, 0.2871, 0.9219], ["S", "4c", 0.1238, 0.9985, 0.1723]], "relaxed_in": "r²SCAN+rVV10", "starting_structure": "a measured one from the Crystallography Open Database"}, "ground_state": {"method": "r²SCAN+rVV10", "program": "dft", "energy_above_hull_meV_per_atom": 275, "band_gap_eV": 2.14, "magnetic_order": "none"}, "notes_on_the_results": {"notes": ["Spin–orbit coupling doesn't change the gap in r²SCAN on this structure, and so is taken not to change HSE06's."]}, "run_times": {"this_property": ["HSE06 single point with band energies (76 atoms, 12 k-points, bands at 4 k-points): 34 s on 32 vCPUs (AMD EPYC).", "r²SCAN single point, 2 runs (76 atoms): 20 s (12 k-points) and 37 s (50 k-points) on 16 vCPUs (Intel Xeon).", "r²SCAN single point with band energies, 2 runs (76 atoms, 12 k-points): 23 s (bands at 21 k-points) and 42 s (bands at 58 k-points) on 16 vCPUs (AMD EPYC).", "r²SCAN+SOC single point with band energies (76 atoms, 12 k-points, with a search for the band edges over many further k-points): 1.7 min on 16 vCPUs (AMD EPYC).", "Together these used 77 vCPU-minutes.", "Of these, the runs added for a study of the band edges with spin–orbit coupling (methods run: r²SCAN, r²SCAN+SOC) used 59 vCPU-minutes.", "A calculation may also rest on runs that weren't added for it."]}}